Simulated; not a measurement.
{"formula": "C10H9F3N2O", "space_group": "P2_1", "property": "effective masses", "method": {"name": "r²SCAN+rVV10 without spin–orbit coupling or phonons, as the bare bands' conductivity masses, averaged over each edge's carriers at 300 K", "program": "The DFT code and BoltzTraP2 26.3.1"}, "notes": ["A carrier's mass is the harmonic mean over directions.", "The distance to the next band is the least at one k-point, among the states within 0.1 eV of the edge.", "A density-of-states mass gives the effective density of states at 300 K, and can lie under the conductivity mass where a band isn't parabolic.", "Values are capped at 50 mₑ. A heavier mass is only rough, and the interpolation's noise can make it far too light.", "Coordinates of k are in the reciprocal axes of the conventional cell.", "The remaining notes are on the crystal's structure and ground state.", "In a crystal of molecules, the gap in r²SCAN+rVV10 was typically 35 to 45% narrower than by G₀W₀ in our tests."], "caution": "Some of these results are doubtful; see the notes after them.", "values": {"electron_mass_mₑ": 6.3, "electron_masses_by_direction_mₑ": {"at 3° from a": 2.8, "along b": 13, "at 3° from the normal to the ab plane": 23}, "electron_density_of_states_mass_mₑ": 7.2, "effective_density_of_conduction_states_at_300_K_per_cm3": 4.9e+20, "conduction_bottom_at": "zone-boundary point k = (0, 0, 0.5)", "distance_to_the_next_conduction_band_eV": 0.0, "hole_mass_mₑ": "over 50", "hole_masses_by_direction_mₑ": {"along b": "over 50", "at 4° from c": "over 50", "at 4° from the normal to the bc plane": "over 50"}, "hole_density_of_states_mass_mₑ": 26, "effective_density_of_valence_states_at_300_K_per_cm3": 3.3e+21, "valence_top_at": "zone-boundary point k = (0.5, 0, 0)", "distance_to_the_next_valence_band_eV": 0.0}, "structure": {"cell": {"a": 9.002, "b": 5.303, "c": 10.361, "beta": 110.46}, "sites": [["C", "2a", 0.1515, 0, 0.0376], ["C", "2a", 0.1627, 0.9438, 0.9104], ["C", "2a", 0.1985, 0.6981, 0.4013], ["C", "2a", 0.2063, 0.7826, 0.6481], ["C", "2a", 0.2361, 0.2015, 0.1144], ["C", "2a", 0.2596, 0.088, 0.8584], ["C", "2a", 0.2749, 0.0184, 0.7284], ["C", "2a", 0.2978, 0.7739, 0.5487], ["C", "2a", 0.3308, 0.3489, 0.0627], ["C", "2a", 0.3436, 0.2924, 0.9364], ["H", "2a", 0.077, 0.8848, 0.0763], ["H", "2a", 0.0791, 0.8052, 0.5936], ["H", "2a", 0.0964, 0.7856, 0.8517], ["H", "2a", 0.2299, 0.2428, 0.2148], ["H", "2a", 0.2241, 0.6124, 0.7107], ["H", "2a", 0.3959, 0.5069, 0.1222], ["H", "2a", 0.4071, 0.4604, 0.6358], ["H", "2a", 0.4217, 0.4032, 0.8991], ["H", "2a", 0.4372, 0.0698, 0.515], ["O", "2a", 0.4325, 0.6173, 0.5952], ["N", "2a", 0.3433, 0.0339, 0.5458], ["N", "2a", 0.3509, 0.1508, 0.6668], ["F", "2a", 0.0694, 0.844, 0.3471], ["F", "2a", 0.1482, 0.4582, 0.3956], ["F", "2a", 0.2852, 0.7155, 0.3191]], "relaxed_in": "r²SCAN+rVV10", "starting_structure": "a measured one from the Crystallography Open Database"}, "ground_state": {"method": "r²SCAN+rVV10", "program": "dft", "energy_above_hull_meV_per_atom": 319, "magnetic_order": "none"}, "notes_on_the_results": {"notes": ["Holes, whose edge lies at the zone-boundary point k = (0.5, 0, 0): 61 mₑ along b, 68 at 4° from c and 190 at 4° from the normal to the bc plane, with a harmonic mean of 83. Their density-of-states mass, with all bands and valleys, is 25.7 mₑ. At the edge's own wavevector, the next band lies 0.06 eV lower. Among the states within 0.1 eV of the edge, that vertical distance falls to zero.", "HSE06 puts the valence top at Γ, so the holes' masses may differ from these.", "The remaining notes are on the crystal's structure and ground state.", "Its volume ends 5% smaller than in the measured structure from which it began. The calculation leaves out thermal and zero-point expansion."], "on_the_method": {"known_error": "We have no test on crystals of molecules or on bands as narrow as its electrons' and holes', whose masses depend strongly on the functional, and whose real carriers often hop as small polarons."}}, "run_times": {"this_property": ["r²SCAN+rVV10 single point with band energies, 6 runs (50 atoms, 24 k-points): from 12 s (bands at 1 k-point) to 58 s (bands at 320 k-points) on 16 vCPUs, summing to 3.4 min.", "BoltzTraP2, band interpolation and Boltzmann transport (50 atoms, 4 bands, 382 irreducible k-points): 3 s on 4 vCPUs (AMD EPYC).", "Together these used 54 vCPU-minutes."]}}